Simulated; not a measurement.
{"formula": "Rh2SeSBr2", "space_group": "Cm", "property": "spin–orbit splittings at the band edges", "method": {"name": "r²SCAN with spin–orbit coupling", "program": "dft", "known_error": "In our tests on 11 semiconductors with no atom heavier than tellurium, r²SCAN's split-off energies were typically 5% under the measured ones (in Carrier and Wei, arXiv:cond-mat/0403409), while its gaps are usually too narrow, and its spin splittings have had only one test against measurement (Sakano et al., arXiv:1205.3005)."}, "notes": ["The bands, and so the gap, were made self-consistent with spin–orbit coupling, with no atom moved.", "Coordinates of k are in the reciprocal axes of the conventional cell."], "caution": "Some of these results are doubtful; see the notes after them.", "structure": {"cell": {"a": 13.185, "b": 3.501, "c": 6.441, "beta": 117.88}, "sites": [["Rh", "2a", 0, 0, 0], ["Rh", "2a", 0.4958, 0, 0.4671], ["Se", "2a", 0.6101, 0, 0.2648], ["S", "2a", 0.901, 0, 0.2152], ["Br", "2a", 0.1234, 0, 0.7836], ["Br", "2a", 0.3686, 0, 0.682]], "relaxed_in": "r²SCAN+rVV10", "starting_structure": "a calculated one from the Open Quantum Materials Database"}, "values": {"r²SCAN_gap_without_the_coupling_eV": 0.91, "r²SCAN_gap_with_the_coupling_eV": 0.89, "valence_top_at": "near k = (1.03, 0, −0.36)", "conduction_bottom_at": "zone-boundary point k = (1, 0, −0.5)", "valence_spin_splitting_meV": 16, "conduction_spin_splitting_meV": 0, "conduction_spin_splitting_coefficient_α_eV_Å": 0.15}, "ground_state": {"method": "r²SCAN+rVV10", "program": "dft", "energy_above_hull_meV_per_atom": 18, "magnetic_order": "none"}, "notes_on_the_results": {"notes": ["r²SCAN's gap with the coupling, 0.89 eV, is well under HSE06's with spin–orbit coupling, 1.76, which can make the spin splittings many times too large.", "Without the coupling, neither edge is a threefold level that lies clear of the other bands, so no split-off energy is given.", "Spins at the valence edge: the band's two branches lie 16 meV apart. The edge lies 0.161 Å⁻¹ from the zone-boundary point k = (1, 0, −0.5), where time reversal makes them meet, and 35 meV higher than the band there. That is more than the splitting, so the edge has been moved by something else, and no linear coefficient describes it. Close to that point the band's branches part by 2αk, with α of 0.20 eV Å along [0 1 0], 0.08 roughly along [0 0 1], and next to nothing at right angles to both, which doesn't count as the edge's.", "Spins at the conduction edge: the band's two branches lie within 1 meV of each other. Near the zone-boundary point k = (1, 0, −0.5) they part by 2αk, with a linear coefficient α of 0.15 eV Å roughly along [0 0 1], 0.06 along [0 1 0], and next to nothing at right angles to both. The spins mix Rashba's pattern with Dresselhaus's. Their component along any one axis makes up at most 87% of their squared length, with each direction of k weighted by its splitting squared. Rashba's pattern makes up 71% of the spins' squared length, with the same weights.", "The remaining notes are on the crystal's structure and ground state.", "In our tests on compounds of Rh, Ir, Pd, Pt or Au with oxygen or a halogen, so narrow a gap in r²SCAN+rVV10 was typically 45 to 65% narrower than HSE06's, which may itself be too wide."]}, "run_times": {"this_property": ["r²SCAN single point, 2 runs (6 atoms): 14 s (64 k-points) and 42 s (288 k-points) on 4 vCPUs (Intel Xeon).", "r²SCAN single point with band energies (6 atoms, 200 k-points, bands at 284 k-points): 11 s on 16 vCPUs (Intel Xeon).", "r²SCAN single point with band energies (6 atoms, 200 k-points, bands at 25 k-points): 18 s on 4 vCPUs (Intel Xeon).", "r²SCAN+SOC single point with band energies (6 atoms, 120 k-points, with a search for the band edges over many further k-points): 24 s on 16 vCPUs (Intel Xeon).", "Together these used 14 vCPU-minutes."]}}